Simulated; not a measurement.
{"formula": "PrNdPm2N4", "space_group": "P2/m", "property": "relaxed structure and formation energy", "method": {"name": "r²SCAN", "program": "our DFT code", "known_error": "On compounds of trivalent lanthanides with 4f in the core in our tests, it missed measured volumes by 1.5% and five formation enthalpies by 0.1 eV per atom on average. Its competing phases and elements may have used any of our builds. Put on one zero, their energies agreed within 0.13 meV per atom in nine of ten, but about one magnetic run in fifty ended in another state."}, "notes": ["A learned potential took the relaxation's first steps, and DFT finished it. No distortion of lower symmetry was looked for, except any that an order of spins or orbitals brings, so the crystal may be unstable against one.", "The hull is built from a list of measured and predicted phases of these elements, in the same method. Most of those were relaxed by a learned potential and then loosely by DFT, which in a few left the potential's cell as it was.", "The density takes Pm's mass number as 145.", "A label such as Pm1 counts that element's sites, in the structure's order.", "Our list of phases has no other structure of this formula, so none was compared.", "Pr, Nd and Pm are calculated as trivalent, with their 4f electrons held in the core, so those moments and levels are left out. Their PAW files are pslibrary's, regenerated with an added f projector that was set by agreement with VASP.", "Holding 4f in the core leaves false steps in formation energy from one lanthanide to the next. The energy above the hull mostly cancels these steps. A frozen 4f shell overstates the lanthanides' contraction. In our r²SCAN tests against measured cells, insulators' volumes were typically 2% too large with Pr or Nd and 1 to 2% too small with Dy to Tm, against 0.5% too large with Y, La or Lu.", "Promethium has no stable isotope, so this crystal is radioactive."], "caution": "Some of these results are doubtful; see the notes after them.", "values": {"formation_energy_eV_per_atom": -1.605, "energy_above_hull_meV_per_atom": 3, "band_gap_eV": 0.13, "gap_is_direct": true, "least_direct_gap_eV": 0.13, "density_g_per_cm3": 7.7, "volume_Å3_per_atom": 17.02, "magnetic_order_without_4f_moments": "none", "dimensions_of_bonding": 3, "is_polar": false, "nearest_neighbours_Å": {"Pm–N": 2.56, "Nd–N": 2.58, "Pr–N": 2.59}, "neighbours": {"Pr": "6 N at 2.59 Å, 4 Nd at 3.64 Å, 2 Pr at 3.64 Å and 6 Pm at 3.64 Å [PrN₆ octahedron]", "Nd": "6 N at 2.58 Å, 4 Pr at 3.64 Å, 2 Nd at 3.64 Å and 6 Pm at 3.64 Å [NdN₆ octahedron]", "Pm1": "6 N at 2.56 Å, 6 Pm at 3.64 Å, 2 Nd at 3.64 Å and 4 Pr at 3.64 Å [PmN₆ octahedron]", "Pm2": "6 N at 2.56 Å, 6 Pm at 3.64 Å, 2 Pr at 3.64 Å and 4 Nd at 3.64 Å [PmN₆ octahedron]", "N1": "3 Pm at 2.56 Å, 2 Nd at 2.58 Å and 1 Pr at 2.59 Å", "N2": "3 Pm at 2.56 Å, 1 Nd at 2.58 Å and 2 Pr at 2.59 Å"}, "lowest_mixture_of_other_formulas": [{"formula": "NdPmN2", "space_group": "R-3m", "share_of_atoms": 0.5, "formation_energy_eV_per_atom": -1.63, "structure_is_by_analogy": true}, {"formula": "PmN", "space_group": "Fm-3m", "share_of_atoms": 0.25, "formation_energy_eV_per_atom": -1.671, "structure_is_from": "the Materials Project"}, {"formula": "PrN", "space_group": "Fm-3m", "share_of_atoms": 0.25, "formation_energy_eV_per_atom": -1.501, "structure_is_from": "the Materials Project"}], "energy_above_that_mixture_meV_per_atom": 3}, "structure": {"cell": {"a": 6.3, "b": 3.637, "c": 6.302, "beta": 109.46}, "sites": [["Pr", "1a", 0, 0, 0], ["Nd", "1e", 0.5, 0.5, 0], ["Pm", "1f", 0, 0.5, 0.5], ["Pm", "1g", 0.5, 0, 0.5], ["N", "2m", 0.2501, 0, 0.7469], ["N", "2n", 0.2525, 0.5, 0.2541]], "relaxed_in": "r²SCAN", "before_relaxation": {"source": "a calculated one from the Alexandria database", "space_group": "P2/m", "cell": {"a": 6.308, "b": 3.645, "c": 6.309, "beta": 109.42}, "sites": [["Pr", "1a", 0, 0, 0], ["Nd", "1e", 0.5, 0.5, 0], ["Pm", "1f", 0, 0.5, 0.5], ["Pm", "1g", 0.5, 0, 0.5], ["N", "2m", 0.25, 0, 0.7469], ["N", "2n", 0.2523, 0.5, 0.2541]]}}, "notes_on_the_results": {"notes": ["With a gap as narrow as this crystal's, r²SCAN can put the wrong valley lowest, as it does in Ge.", "Through its 6 N, Pr shares edges with 2 Pr, 4 Nd and 6 Pm, and corners with 6 Pm. Through its 6 N, Nd shares edges with 4 Pr, 2 Nd and 6 Pm, and corners with 6 Pm. Through its 6 N, Pm1 shares edges with 4 Pr, 2 Nd and 6 Pm, and corners with 6 Nd. Through its 6 N, Pm2 shares edges with 2 Pr, 4 Nd and 6 Pm, and corners with 6 Pr.", "The formation energy is relative to double hcp Pr, double hcp Nd, double hcp Pm and N₂ molecules.", "No moments survive from a start with parallel spins.", "The band gap is direct, at Γ. The conduction bands are as low at the zone-boundary point k = (0.5, 0.5, −0.5), to within 0.01 eV. Here k is in the reciprocal axes of the conventional cell.", "In r²SCAN, a gap as narrow as this crystal's is often half the real one, or less."]}, "run_times": {"relaxation_and_ground_state": ["The learned potential PET-OMat, first guess at the structure, which DFT may not use (8 atoms): 7 s on 4 vCPUs (Intel Xeon).", "Our DFT code, r²SCAN single point, 5 runs (8 atoms): from 7 s (96 k-points, light settings) to 15 s (250 k-points) on 4 vCPUs (Intel Xeon), summing to 58 s.", "Our DFT code, r²SCAN relaxation (8 atoms, 250 k-points, 5 steps): 13 s on 16 vCPUs (Intel Xeon).", "Our DFT code, r²SCAN single point with band energies (8 atoms, 168 k-points, bands at 265 k-points): 6 s on 16 vCPUs (Intel Xeon).", "Our DFT code, r²SCAN single point with band energies, 2 runs (8 atoms, 168 k-points): 12 s (bands at 30 k-points) and 14 s (bands at 39 k-points) on 4 vCPUs (Intel Xeon).", "Together these used 11 vCPU-minutes."]}}